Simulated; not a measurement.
{"formula": "Ba2PdBr6", "space_group": "P2_1/c", "property": "effective masses", "method": {"name": "r²SCAN+rVV10 without spin–orbit coupling or phonons, as the bare bands' conductivity masses, averaged over each edge's carriers at 300 K", "program": "The DFT code and BoltzTraP2 26.3.1"}, "notes": ["A carrier's mass is the harmonic mean over directions.", "The distance to the next band is the least at one k-point, among the states within 0.1 eV of the edge.", "A density-of-states mass gives the effective density of states at 300 K, and can lie under the conductivity mass where a band isn't parabolic.", "Coordinates of k are in the reciprocal axes of the conventional cell.", "The remaining notes are on the crystal's structure and ground state.", "In our tests on compounds of Rh, Ir, Pd, Pt or Au with oxygen or a halogen, the gap in r²SCAN+rVV10 was typically 30 to 50% narrower than HSE06's, which may itself be too wide."], "caution": "Some of these results are doubtful; see the notes after them.", "structure": {"cell": {"a": 6.491, "b": 8.981, "c": 11.861, "beta": 123.39}, "sites": [["Ba", "4e", 0.1668, 0.1223, 0.7369], ["Pd", "2a", 0, 0, 0], ["Br", "4e", 0.1312, 0.1617, 0.4506], ["Br", "4e", 0.2785, 0.6469, 0.4597], ["Br", "4e", 0.3303, 0.0128, 0.241]], "relaxed_in": "r²SCAN+rVV10", "starting_structure": "a calculated one from the Alexandria database"}, "values": {"electron_mass_mₑ": 9.9, "electron_masses_by_direction_mₑ": {"at 17° from the normal to the ab plane": 4.7, "at 17° from a": 18, "along b": 31}, "electron_density_of_states_mass_mₑ": 14, "effective_density_of_conduction_states_at_300_K_per_cm3": 1.3e+21, "conduction_bottom_at": "near k = (0.23, 0.06, −0.62)", "distance_to_the_next_conduction_band_eV": 0.0, "hole_mass_mₑ": 6.4, "hole_masses_by_direction_mₑ": {"along b": 5.3, "at 19° from c": 6.0, "at 19° from the normal to the bc plane": 9.3}, "hole_density_of_states_mass_mₑ": 4.9, "effective_density_of_valence_states_at_300_K_per_cm3": 2.7e+20, "valence_top_at": "Γ", "distance_to_the_next_valence_band_eV": 0.0}, "ground_state": {"method": "r²SCAN+rVV10", "program": "dft", "energy_above_hull_meV_per_atom": 21, "magnetic_order": "none"}, "notes_on_the_results": {"notes": ["The gap of these bands, 1.22 eV, is well under HSE06's with spin–orbit coupling, 2.30, so their edges may be other states than the real ones, or have other shapes."], "on_the_method": {"known_error": "We have no test on bands as narrow as its electrons' and holes', whose masses depend strongly on the functional, and whose real carriers often hop as small polarons."}}, "run_times": {"this_property": ["r²SCAN+rVV10 single point with band energies, 5 runs (18 atoms, 16 k-points): from 15 s (bands at 32 k-points) to 58 s (bands at 320 k-points) on 16 vCPUs (Intel Xeon), summing to 2.8 min.", "r²SCAN+rVV10 single point with band energies (18 atoms, 16 k-points, bands at 1 k-point): 48 s on 4 vCPUs (Intel Xeon).", "BoltzTraP2, band interpolation and Boltzmann transport (18 atoms, 4 bands, 324 irreducible k-points): 4 s on 4 vCPUs (AMD EPYC).", "Together these used 47 vCPU-minutes."]}}